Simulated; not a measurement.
{"formula": "TlAcTeO6", "space_group": "P-31c", "property": "spin–orbit splittings at the band edges", "method": {"name": "r²SCAN with spin–orbit coupling", "program": "dft", "known_error": "In our tests on 11 semiconductors with no atom heavier than tellurium, r²SCAN's split-off energies were typically 5% under the measured ones (in Carrier and Wei, arXiv:cond-mat/0403409), while its gaps are usually too narrow, and its spin splittings have had only one test against measurement (Sakano et al., arXiv:1205.3005)."}, "notes": ["The bands, and so the gap, were made self-consistent with spin–orbit coupling, with no atom moved.", "The crystal has an inversion, which with time reversal keeps every level twofold, so no band's spins are split.", "Coordinates of k are in the reciprocal axes of the conventional cell.", "The remaining notes are on the crystal's structure and ground state.", "The gap in r²SCAN is typically 20 to 30% too narrow, by our tests."], "structure": {"cell": {"a": 5.56, "c": 10.496}, "sites": [["Tl", "2c", "1/3", "2/3", 0.25], ["Ac", "2b", 0, 0, 0], ["Te", "2d", "2/3", "1/3", 0.25], ["O", "12i", 0.0435, 0.388, 0.6435]], "relaxed_in": "r²SCAN", "starting_structure": "a calculated one from the Alexandria database"}, "values": {"r²SCAN_gap_without_the_coupling_eV": 2.47, "r²SCAN_gap_with_the_coupling_eV": 2.46, "valence_top_at": "near k = (0.13, 0.13, 0.19)", "conduction_bottom_at": "Γ", "valence_spin_splitting_meV": 0, "valence_spin_splitting_coefficient_α_eV_Å": 0, "conduction_spin_splitting_meV": 0, "conduction_spin_splitting_coefficient_α_eV_Å": 0}, "ground_state": {"method": "r²SCAN", "program": "dft", "energy_above_hull_meV_per_atom": 0, "magnetic_order": "none"}, "notes_on_the_results": {"notes": ["Without the coupling, neither edge is a threefold level that lies clear of the other bands, so no split-off energy is given."]}, "run_times": {"this_property": ["r²SCAN+SOC single point with band energies (18 atoms, 48 k-points, with a search for the band edges over many further k-points): 3.9 min on 16 vCPUs (Intel Xeon)."]}}